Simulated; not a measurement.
{"formula": "Hf6CoZn2", "space_group": "P-62m", "property": "orbital make-up of the electronic states", "method": {"name": "r²SCAN, with Löwdin's projections of the states", "program": "our DFT code", "known_error": "In our tests on 61 crystals, our DFT code and VASP agreed within 0.05 eV on a centre and 1 point on a share nine times in ten, but another choice of orbitals often changes a share by 10 to 60% of itself, and typically moves a centre by 0.1 eV, or by 0.3 for an early metal's d and 0.7 for a metal's p."}, "notes": ["Our DFT code projects the states on free atoms' orbitals, made orthogonal by Löwdin's method, and our own script averages over energy, so counts and shares are approximate.", "A shell's centre is the mean energy of the middle 80% of its filled states, over all its element's atoms, and its marks are the means around their 10% and 90% points. Its count includes its share of the bonds, so a formally empty shell has one too.", "In our tests against measurement (in arXiv:1505.05245 and arXiv:2007.11150), r²SCAN put the d states of Zn and Cd 1.6 to 3.2 eV too high.", "Energies are from the Fermi level, and states are counted down to −12 eV, or −17 for Hf 5d and Zn 3d. A shell may have gaps between its marks, so its centre is a mean and needn't be a level. Weight in a distant band can pull a mark far out, and the centre too.", "Densities of states are of both spins, and are converged to about 5%, except beside narrow peaks and in dips. Those at the Fermi level are averaged over about 0.1 eV, so beside a steep edge they take in its tail.", "The rest of the states lies in shells that aren't named, such as most elements' outer s, or in no orbital, as between the atoms. Most metals' empty p shells aren't projected on, so their neighbours' counts and shares take in part of that weight.", "These states are calculated without spin–orbit coupling, which would split Hf 5d.", "The remaining notes are on the crystal's structure and ground state.", "r²SCAN puts the magnetic metals Cr, Fe and Co too low in energy beside many of their compounds, so one that has been made can seem unstable, most of all where that element is among its competing phases."], "caution": "The crystal's structure or ground state is in some doubt; see the notes after the results.", "values": {"filled_shells": {"Hf 5d": {"electrons_per_atom": 3.2, "centre_eV": -1.65, "lower_mark_eV": -4.1, "upper_mark_eV": -0.2}, "Co 3d": {"electrons_per_atom": 7.9, "centre_eV": -2.15, "lower_mark_eV": -3.1, "upper_mark_eV": -0.9}, "Zn 3d": {"electrons_per_atom": 9.9, "centre_eV": -7.0, "lower_mark_eV": -7.1, "upper_mark_eV": -6.9}}, "states_at_the_fermi_level_per_eV_per_atom": 1.08, "mean_states_per_eV_per_atom_in_ranges_from_the_fermi_level": {"−1.5 to 0 eV": 1.09, "−0.3 to 0 eV": 1.28, "0 to 0.3 eV": 1.02, "0 to 1.5 eV": 0.7}, "shares_at_the_fermi_level_percent": {"Hf 5d": 73, "Co 3d": 6, "Zn 3d": 1, "the rest": 20}, "states_at_the_fermi_level_per_eV_per_atom_of_its_element": {"Hf 5d": 1.19, "Co 3d": 0.62, "Zn 3d": 0.033}}, "structure": {"cell": {"a": 7.782, "c": 3.261}, "sites": [["Hf", "3f", 0.3994, 0, 0], ["Hf", "3g", 0.751, 0, 0.5], ["Co", "1a", 0, 0, 0], ["Zn", "2d", "1/3", "2/3", 0.5]], "relaxed_in": "r²SCAN", "starting_structure": "a calculated one from the Alexandria database"}, "ground_state": {"method": "r²SCAN", "program": "our DFT code", "energy_above_hull_meV_per_atom": 55, "magnetic_order": "ferromagnetic", "kind_of_order_is_decided_in_this_method": false}, "notes_on_the_results": {"notes": ["Within 1.5 eV of the Fermi level the density of states, per eV and atom and averaged over about 0.1 eV, is highest (1.34) at −0.20 eV. It stays above half of that from −1.38 to +0.42 eV. Within 1.5 eV of the Fermi level it is lowest (0.51) at the lower end of that range.", "The remaining notes are on the crystal's structure and ground state.", "The magnetic order is undecided, since a rougher run with opposed spins, which are slight within the atomic spheres, ended near or below parallel spins and wasn't followed up. DFT often gives a metal weak moments that the real one lacks, so this one's may not be real."]}, "run_times": {"this_property": ["Our DFT code, r²SCAN single point with density of states (9 atoms, 396 k-points, 2,000-point k-mesh for the density of states, spin-polarised): 2.0 min on 16 vCPUs (AMD EPYC)."]}}